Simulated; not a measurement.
{"formula": "YZrSb2", "space_group": "R-3m", "property": "electric field gradients and quadrupole couplings", "method": {"name": "r²SCAN+rVV10", "program": "dft", "known_error": "In our tests on 74 crystals, 83 quadrupole couplings of various elements lay typically 10% from the measured ones, and within 25% four times in five, though small ones can be far off."}, "notes": ["The gradients are for atoms at rest. Vzz is the tensor's principal value of largest size. A coupling is the size of eQVzz/h, for the isotope's tabulated quadrupole moment Q (Stone, IAEA, INDC(NDS)-0833, 2021).", "Spin–orbit coupling is left out, which can move the gradients at and beside Sb. In our tests it moved some heavy elements' by next to nothing, and Bi's in Bi₂Se₃ by over half."], "caution": "Some of these results are doubtful; see the notes after them.", "structure": {"cell": {"a": 4.216, "c": 20.924}, "sites": [["Y", "3a", 0, 0, 0], ["Zr", "3b", 0, 0, 0.5], ["Sb", "6c", 0, 0, 0.2455]], "relaxed_in": "r²SCAN+rVV10", "starting_structure": "a calculated one from the Alexandria database"}, "values": {"sites": {"Y": {"Vzz_1e21_V_per_m2": 1.0, "asymmetry": 0.0}, "Zr": {"Vzz_1e21_V_per_m2": -1.78, "asymmetry": 0.0, "isotope": "91Zr", "quadrupole_coupling_size_MHz": 7.58, "highest_NQR_line_MHz": 2.27}, "Sb": {"Vzz_1e21_V_per_m2": -0.96, "asymmetry": 0.0, "Vzz_axis": "along c", "isotope": "121Sb", "quadrupole_coupling_size_MHz": 12.6, "highest_NQR_line_MHz": 3.78}}}, "ground_state": {"method": "r²SCAN+rVV10", "program": "dft", "energy_above_hull_meV_per_atom": 65, "magnetic_order": "none"}, "notes_on_the_results": {"notes": ["By Löwdin's projections, Sb's p orbital along the axis of Vzz holds 1.31 electrons, and the two across it 1.30 each on average. These counts move charge from anions to cations, so they compare only between sites with like neighbours, and to about 0.03 electron. In our tests an imbalance of under 0.2 electron followed the gradient poorly.", "At Y and Zr, a coarser mesh of k-points may change the gradient by up to a quarter, or by 0.04 × 10²¹ V/m² where it is small."]}, "run_times": {"this_property": ["r²SCAN+rVV10 single point with electric field gradients, 2 runs (4 atoms): 16 s (4,000 k-points) and 18 s (10,584 k-points) on 16 vCPUs (Intel Xeon).", "r²SCAN+rVV10 single point (4 atoms, 2,048 k-points): 32 s on 4 vCPUs (Intel Xeon).", "Together these used 11 vCPU-minutes."]}}